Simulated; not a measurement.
{"formula": "RbNaAsS3", "space_group": "C2/m", "property": "spin–orbit splittings at the band edges", "method": {"name": "r²SCAN with spin–orbit coupling", "program": "dft", "known_error": "In our tests on 11 semiconductors with no atom heavier than tellurium, r²SCAN's split-off energies were typically 5% under the measured ones (in Carrier and Wei, arXiv:cond-mat/0403409), while its gaps are usually too narrow, and its spin splittings have had only one test against measurement (Sakano et al., arXiv:1205.3005)."}, "notes": ["The bands, and so the gap, were made self-consistent with spin–orbit coupling, with no atom moved.", "The crystal has an inversion, which with time reversal keeps every level twofold, so no band's spins are split.", "Coordinates of k are in the reciprocal axes of the conventional cell.", "The remaining notes are on the crystal's structure and ground state.", "The gap in r²SCAN+rVV10 is typically 20 to 30% too narrow, by our tests."], "structure": {"cell": {"a": 7.756, "b": 12.105, "c": 7.66, "beta": 107.25}, "sites": [["Rb", "4g", 0, 0.1523, 0], ["Na", "4h", 0, 0.3177, 0.5], ["As", "4i", 0.4411, 0, 0.8247], ["S", "4i", 0.3245, 0, 0.2705], ["S", "8j", 0.215, 0.3514, 0.2572]], "relaxed_in": "r²SCAN+rVV10", "starting_structure": "a calculated one, made by putting other elements into a structure from the Materials Project or the Crystallography Open Database and relaxing it with the learned potential PET-OMat"}, "values": {"r²SCAN_gap_without_the_coupling_eV": 1.9, "r²SCAN_gap_with_the_coupling_eV": 1.9, "valence_top_at": "near k = (0, 0.71, 0.5)", "conduction_bottom_at": "zone-boundary point k = (0, 0, 0.5)", "valence_spin_splitting_meV": 0, "valence_spin_splitting_coefficient_α_eV_Å": 0, "conduction_spin_splitting_meV": 0, "conduction_spin_splitting_coefficient_α_eV_Å": 0}, "ground_state": {"method": "r²SCAN+rVV10", "program": "dft", "energy_above_hull_meV_per_atom": 69, "magnetic_order": "none"}, "notes_on_the_results": {"notes": ["Without the coupling, neither edge is a threefold level that lies clear of the other bands, so no split-off energy is given."]}, "run_times": {"this_property": ["r²SCAN single point, 2 runs (12 atoms): 10 s (30 k-points) and 19 s (108 k-points) on 4 vCPUs (Intel Xeon).", "r²SCAN single point with band energies, 2 runs (12 atoms, 30 k-points): 7 s (bands at 58 k-points) and 10 s (bands at 77 k-points) on 16 vCPUs (Intel Xeon).", "r²SCAN single point with band energies (12 atoms, 30 k-points, bands at 10 k-points): 15 s on 4 vCPUs (Intel Xeon).", "r²SCAN+SOC single point with band energies (12 atoms, 30 k-points, with a search for the band edges over many further k-points): 17 s on 16 vCPUs (Intel Xeon).", "Together these used 12 vCPU-minutes."]}}